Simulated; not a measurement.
{"series": "added HX (2.2 per nm², or 1/2 for each (1×1) cell of the unreconstructed face), on Ge(110), with one H on each top Ge atom", "what_changes": "the halogen X", "about": "These values are gathered from the members' own records, and the series may have further members that aren't given here. A pair of members is compared in the methods that have both. The methods disagree on it if two put it in opposite orders, each by more than any stated margin, and it's otherwise too close to tell if one is within that margin. Signs are counted likewise. A percentage is null where the mean size is within the margin. Agreement between methods doesn't show that they're right.", "quantities": [{"quantity": "the mean energy of HX(g) → HX(surface, split or whole), in eV", "methods_and_checks": ["r²SCAN+rVV10, on the lowest structures that a search on learned potentials and DFT's relaxations found. A mean or a change counts from the starting surface. RPBE, rev-vdW-DF2 and HSE06 are single points on the r²SCAN+rVV10 structures and lattice, and of those only rev-vdW-DF2 has dispersion. The cell keeps the untreated lattice, so a modified layer can be strained. Energies have no zero-point, thermal or spin–orbit terms, and none is a barrier. Against measurements, r²SCAN+rVV10 overbound atoms on metals by a mean 12% of their bonds (28% for halogens), where RPBE erred by 5%, and its shifts of levels were off by 38%. Both missed our marks. No binding energy was checked on a semiconductor."], "members": [{"member": "F", "note": "Back bonds broken in the cell: 1. Added atoms that lie beneath a neighbour, other than H on N, O or a halogen: 0. Atoms other than H, N, O, S and halogens that lie over 1.2 Å from the starting places that they best match: 1 Ge (up to 1.3 Å). Still whole: 2 of the 3 HF. A whole HF that only dispersion holds didn't count, and might be lower.", "r²SCAN+rVV10": -0.29, "RPBE": -0.08, "rev-vdW-DF2": -0.26, "HSE06": -0.15}, {"member": "Cl", "note": "Back bonds broken in the cell: 3. Added atoms that lie beneath a neighbour: 0. Atoms other than H, N, O, S and halogens that lie over 1.2 Å from the starting places that they best match: 2 Ge (up to 5.0 Å; 2 lifted by over 1.5 Å, and at most 3.9). Still whole: 0 of the 3 HCl.", "r²SCAN+rVV10": -0.34, "RPBE": -0.03, "rev-vdW-DF2": -0.32, "HSE06": -0.14}], "agreement": {"margin": 0.03, "all methods": {"on_each_member's_sign": {"agree": 1, "disagree": 0, "too_close_to_tell": 1}, "on_each_pair's_order": {"agree": 0, "disagree": 1}}, "RPBE against r²SCAN+rVV10": {"on_each_member's_sign": {"agree": 1, "disagree": 0, "too_close_to_tell": 1}, "on_each_pair's_order": {"agree": 0, "disagree": 1}, "mean_difference": 0.26, "mean_absolute_difference_as_percent_of_the_mean_size": 82.5, "mean_absolute_difference_in_changes_between_members_as_percent_of_their_mean_size": 200.0}, "rev-vdW-DF2 against r²SCAN+rVV10": {"on_each_member's_sign": {"agree": 2, "disagree": 0}, "on_each_pair's_order": {"agree": 1, "disagree": 0}, "mean_difference": 0.025, "mean_absolute_difference_as_percent_of_the_mean_size": 7.9, "mean_absolute_difference_in_changes_between_members_as_percent_of_their_mean_size": 20.0}, "HSE06 against r²SCAN+rVV10": {"on_each_member's_sign": {"agree": 2, "disagree": 0}, "on_each_pair's_order": {"agree": 0, "disagree": 0, "too_close_to_tell": 1}, "mean_difference": 0.17, "mean_absolute_difference_as_percent_of_the_mean_size": 54.0, "mean_absolute_difference_in_changes_between_members_as_percent_of_their_mean_size": 120.0}}}, {"quantity": "the rise of the vacuum level over the slab's inside, in eV", "methods_and_checks": ["r²SCAN+rVV10, on the lowest structures that a search on learned potentials and DFT's relaxations found. A mean or a change counts from the starting surface. RPBE, rev-vdW-DF2 and HSE06 are single points on the r²SCAN+rVV10 structures and lattice, and of those only rev-vdW-DF2 has dispersion. The cell keeps the untreated lattice, so a modified layer can be strained. Energies have no zero-point, thermal or spin–orbit terms, and none is a barrier. Against measurements, r²SCAN+rVV10 overbound atoms on metals by a mean 12% of their bonds (28% for halogens), where RPBE erred by 5%, and its shifts of levels were off by 38%. Both missed our marks. No binding energy was checked on a semiconductor. A rebuilt layer's shift of levels depends on the structure that its search ended in, which all the methods share. In 76 such layers a second search moved it by a mean 22% (0.24 eV) in r²SCAN+rVV10, and by up to 2 eV, with a change of sign. It moved 78 plain overlayers' shifts by a mean 4%, and seven of those by 0.05 to 0.5 eV."], "members": [{"member": "F", "r²SCAN+rVV10": 0.66, "RPBE": 0.64, "rev-vdW-DF2": 0.64, "HSE06": 0.67}, {"member": "Cl", "r²SCAN+rVV10": 0.57, "RPBE": 0.55, "rev-vdW-DF2": 0.54, "HSE06": 0.6}], "agreement": {"margin": 0.03, "all methods": {"on_each_member's_sign": {"agree": 2, "disagree": 0}, "on_each_pair's_order": {"agree": 1, "disagree": 0}}, "RPBE against r²SCAN+rVV10": {"on_each_member's_sign": {"agree": 2, "disagree": 0}, "on_each_pair's_order": {"agree": 1, "disagree": 0}, "mean_difference": -0.02, "mean_absolute_difference_as_percent_of_the_mean_size": 3.3, "mean_absolute_difference_in_changes_between_members_as_percent_of_their_mean_size": 0.0}, "rev-vdW-DF2 against r²SCAN+rVV10": {"on_each_member's_sign": {"agree": 2, "disagree": 0}, "on_each_pair's_order": {"agree": 1, "disagree": 0}, "mean_difference": -0.025, "mean_absolute_difference_as_percent_of_the_mean_size": 4.1, "mean_absolute_difference_in_changes_between_members_as_percent_of_their_mean_size": 11.1}, "HSE06 against r²SCAN+rVV10": {"on_each_member's_sign": {"agree": 2, "disagree": 0}, "on_each_pair's_order": {"agree": 1, "disagree": 0}, "mean_difference": 0.02, "mean_absolute_difference_as_percent_of_the_mean_size": 3.3, "mean_absolute_difference_in_changes_between_members_as_percent_of_their_mean_size": 22.2}}}]}